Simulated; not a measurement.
{"formula": "Ca2ScSbO6", "space_group": "P2_1/c", "property": "point defect", "of": {"defect": "Li on Ca's site"}, "method": {"name": "r²SCAN supercell at one k-point, searched from several starting structures in PBEsol, corrected for its size, and set against HSE06's band edges", "program": "VASP 6.6.1, with our DFT code for the band edges and the permittivity, and pydefect 0.10.1 for the correction", "known_error": "Twenty-four acceptors' levels were 0.26 eV from measured ones on average, and mostly too deep, and localised holes were up to 0.8 eV too deep; formation energies were 0.5 eV off for Schottky and Frenkel pairs, nearly all in halides, and a like calculation of neutral oxygen vacancies was 0.8 eV off."}, "notes": ["Charges from +3 to −1 were calculated, in a supercell of 80 atoms whose images lie 11.0 Å apart. There, at one mean-value k-point, away from Γ, VASP relaxed 16 defect structures with PBEsol, and then, with r²SCAN, the best at each charge that the defect held. A relaxation stops, often at its first step in the second functional, once it is predicted to gain under 4 meV more in the first or 8 meV in the second, and that gain is counted. One that runs out of steps may have up to 50 meV left. The size correction (after Kumagai and Oba) uses a static permittivity of 16 to 21 by axis.", "The remaining notes are on the crystal's structure and ground state.", "The gap in r²SCAN is typically 20 to 30% too narrow, by our tests."], "caution": "Some of these results are doubtful; see the notes after them.", "structure": {"cell": {"a": 5.49, "b": 5.643, "c": 9.582, "beta": 124.96}, "sites": [["Ca", "4e", 0.2624, 0.05, 0.7497], ["Sc", "2a", 0, 0, 0], ["Sb", "2d", 0.5, 0, 0.5], ["O", "4e", 0.1615, 0.0329, 0.2574], ["O", "4e", 0.2583, 0.6974, 0.049], ["O", "4e", 0.3582, 0.211, 0.0519]], "relaxed_in": "r²SCAN", "starting_structure": "a calculated one from the Materials Project"}, "values": {"host_band_gap_eV": 5.78, "stable_charges": [0, -1], "further_charges_may_be_stable": true, "transition_levels": [{"charges": "0/-1", "above_valence_band_eV": 1.14, "below_conduction_band_eV": 4.64, "kind": "hole localised at the defect"}], "formation_energy_with_fermi_level_at_valence_band_top_eV": {"+1": 2.13, "0": 1.95, "-1": 3.09}, "formation_energy_with_fermi_level_in_mid_gap_eV": 0.2, "growth_for_these_energies": {"favours_the_defect": "most", "chemical_potentials_from_elements_at_0_K_eV": {"Li": -2.86, "Ca": -5.94}, "in_equilibrium_with": ["O₂ gas at 1000 K and 1 bar", "solid Ca₂Sb₂O₇ from the Materials Project", "solid Sc₂O₃ from the Materials Project", "solid Li₃SbO₄ from the Materials Project"]}, "unpaired_electrons": {"0": 1, "-1": 0}, "capture_of_a_carrier": {"charge_before": 0, "captures": "electron", "zero_phonon_line_eV": 4.64, "relaxation_energy_eV": 1.17, "mean_phonon_energy_meV": 56, "huang_rhys_factor": 20.9, "classical_barrier_to_nonradiative_capture_eV": 2.57, "emission_peak_if_radiative_eV": 3.47, "emission_width_at_300_K_eV": 0.68}}, "ground_state": {"method": "r²SCAN", "program": "our DFT code", "energy_above_hull_meV_per_atom": 0, "magnetic_order": "none"}, "notes_on_the_results": {"notes": ["Aligned by the mean electrostatic potential, HSE06's valence-band top lies 0.78 eV below r²SCAN's, and its conduction-band bottom 0.46 eV above r²SCAN's, whose gap is 4.54 eV with the supercell's settings. These values leave out spin–orbit coupling, which hardly changes the ground state's gap. Unless it is said below, a deep level stays put while those edges move, so its depth changes by that edge's shift.", "At the level (0/−1) the hole is localised on a single O (one with 1 Ca, 1 Sb and 1 Sc neighbours). Its energy is taken from the orbital that it empties, in the distorted cell with that orbital filled, since r²SCAN would spread it out, and moves with the valence-band top from r²SCAN to HSE06. It isn't known whether the defect can turn positive, since no starting structure put a second hole into the first one's distortion.", "At a charge of −1, it has 3 O at 2.06 Å, where Ca had 8 O at 2.34 to 2.78 Å (of which 5 O are now 3.11 to 3.34 Å away), and lies 0.7 Å off the site. At a charge of 0 the defect has the localised hole. 77% of its orbital is on one O, with 6% on another O nearby. The first O's bond to Sb, of 1.96 Å, lengthens by 0.09 Å, its bond to Sc, of 2.04 Å, lengthens by 0.19 Å, and its bond to Ca, of 2.32 Å, lengthens by 0.08 Å.", "At a charge of +1 it or the atoms near it can rearrange, but the best such structure that was found misses being stable by 0.18 eV where it comes nearest: it has 4 O at 1.98 to 2.81 Å, where Ca had 8 O at 2.34 to 2.78 Å (of which 4 O are now 2.86 to 3.24 Å away), and lies 0.6 Å off the site, and one O atom has moved 1.2 Å off its site, and two O have formed a bond of 1.54 Å.", "At a charge of 0 the defect can capture an electron from the conduction-band bottom, which frees 4.64 eV. The atoms then move, by 2.2 amu^½ Å in mass-weighted distance, and give 1.17 eV to phonons, so the emission peaks at 3.47 eV. Of that relaxation, 0.36 eV is the correction for the cell's size, mostly for the ions' polarisation beyond it. The motion and its forces are only those within the cell. By the forces that set off that motion, the phonons' mean energy is 56 meV, and so the Huang–Rhys factor is 21. That makes the band 0.60 eV wide at half its height in the cold, and 0.68 eV at 300 K. The two states' parabolas cross 2.6 eV up, which is the classical barrier to capture without light. Any error in HSE06's gap passes into these energies. Stiff modes rule the phonons' mean energy, so the Huang–Rhys factor is a lower bound. The electron is taken from its band's edge, though by this method it first traps itself in this crystal, by 0.60 eV, which would lower the zero-phonon line by as much. In our tests in GaN, this method's emission peaks were 0.15 to 0.9 eV too low.", "At a charge of +2, r²SCAN's own state would be stable. It is left out, since this method can't put a further hole's energy on the same footing as the trapped first one's, so the defect may well turn positive.", "These further numbers aren't settled. A state at a charge of +2 isn't counted, since this method can't put a further, loosely held hole on the same footing as the trapped first one. If it is counted, then by r²SCAN's own states, at +3, +2, +1, 0 and −1, without the trapped one, (+2/−1) lies 0.56 eV above the valence-band top.", "By this method a hole also traps itself in the perfect crystal, by 0.64 eV, so no more than the rest of its depth binds it to the defect.", "O₂ is taken as no richer than at 1000 K and 1 bar, and all else is at 0 K. With the Fermi level less than 2.69 eV below the conduction-band bottom its energy is below zero, so it would form until it had pushed the Fermi level back.", "Only the nearest neighbours are listed, so longer bonds may be left out. HSE06 often makes so wide a gap too narrow, by a few tenths of an eV or, in the widest, by over 2 eV, so levels may lie further from one edge or both than is given, and one just inside the true gap may be missed. The edges' error also passes into the formation energies of charged states, and of those with a shallow or localised carrier."]}, "run_times": {"this_property": ["Our DFT code, r²SCAN single point (20 atoms, 36 k-points): 13 s on 4 vCPUs (AMD EPYC).", "Our DFT code, HSE06 single point with band energies (20 atoms, 24 k-points, bands at 1 k-point): 56 s on 16 vCPUs (AMD EPYC).", "Our DFT code, r²SCAN single point with band energies (20 atoms, 72 k-points, bands at 4 k-points): 20 s on 4 vCPUs (AMD EPYC).", "Our DFT code, r²SCAN DFPT Γ-point phonons, permittivity and Born charges with their ground state (20 atoms, 36 k-points, further k-points of its own for the field's response): 42 s on 16 vCPUs (AMD EPYC).", "pydefect, finite-size charge corrections, 27 runs: 2 to 4 s each on 4 vCPUs, summing to 62 s.", "Its runs, timed or not, include those on the perfect crystal, and any on an element, but not those behind its hull of competing phases."]}}